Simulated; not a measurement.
{"material": "amorphous Ga₅₀In₄₃Zn₇ oxide", "nominal_atomic_percent": {"Ga": 20.28, "In": 17.44, "O": 59.43, "Zn": 2.84}, "how_its_cells_were_made": "The learned potential PET-MAD-S 1.6 cooled 6 melts of about 101 atoms (starting temperature 3100 to 3700 K) at 68 to 81 K/ps, with its pressure corrected to DFT's, to 45% of their starting temperature, and then to 300 K in a few ps. VASP, in r²SCAN+rVV10 without spin, then relaxed each glass's atoms and volume at 0 K. Springs kept the hot anions from pairing. So fast a quench leaves more disorder than a real glass has, and the composition may really crystallise or unmix.", "cell": "Number 4 of 6. One cell's values scatter about the glass's.", "atoms_in_the_cell": {"Ga": 21, "In": 17, "O": 60, "Zn": 3}, "structure": {"method": "A learned potential's quench, last relaxed in r²SCAN+rVV10 by our DFT code.", "cubic_cell_side_angstrom": 10.847, "positions_angstrom": {"Ga": [[8.82, 9.77, 5.5], [3.49, 9.01, 0.99], [3.08, 0.35, 4.55], [0.6, 4.94, 2.05], [5.42, 0.59, 1.85], [0.18, 5.45, 9.14], [0.82, 2.3, 5.83], [10.7, 8.47, 7.56], [8.04, 5.44, 6.58], [4.98, 6.39, 6.09], [1.46, 1.95, 8.8], [2.86, 4.37, 10.64], [2.45, 5.1, 7.6], [6.1, 2.72, 4.31], [0.55, 7.67, 0.78], [9.62, 0.56, 8.26], [8.19, 3.37, 8.86], [7.93, 1.02, 0.03], [4.98, 8.64, 8.83], [2.04, 9.65, 9.28], [3.86, 2.5, 6.71]], "In": [[5.73, 5.51, 9.03], [0.35, 9.68, 3.35], [6.22, 6.99, 1.05], [2.17, 1.59, 1.25], [9.47, 2.74, 3.0], [3.09, 3.63, 3.71], [8.31, 7.9, 9.27], [8.31, 9.16, 2.17], [5.45, 3.81, 1.19], [7.86, 5.64, 3.67], [4.69, 1.14, 9.56], [8.73, 5.14, 0.53], [6.19, 0.05, 6.67], [3.24, 6.52, 2.78], [0.48, 5.66, 5.43], [5.75, 8.79, 4.09], [2.89, 8.5, 6.0]], "O": [[7.74, 3.54, 4.05], [0.71, 8.94, 10.3], [0.78, 0.12, 1.73], [5.56, 2.25, 2.6], [4.57, 4.88, 2.98], [2.49, 1.35, 5.99], [1.24, 6.02, 3.48], [7.52, 6.27, 8.11], [9.42, 9.5, 8.48], [2.05, 9.66, 4.42], [7.08, 9.17, 5.7], [9.28, 5.82, 5.29], [6.41, 10.12, 2.59], [8.16, 3.66, 7.08], [1.59, 3.82, 5.13], [2.65, 0.55, 9.29], [9.7, 4.16, 9.75], [1.47, 2.95, 10.39], [6.78, 1.31, 5.17], [5.72, 10.27, 8.63], [0.53, 4.76, 7.42], [9.23, 10.26, 3.75], [8.75, 2.33, 1.05], [2.13, 8.01, 1.69], [3.91, 2.7, 0.16], [10.26, 8.36, 2.05], [9.56, 4.89, 2.47], [4.49, 10.21, 5.26], [2.41, 4.78, 1.56], [8.57, 10.2, 0.37], [6.58, 5.81, 5.46], [10.28, 8.66, 5.79], [6.97, 5.15, 1.71], [3.78, 10.81, 1.2], [1.6, 9.15, 7.59], [4.56, 3.25, 5.2], [2.09, 5.55, 9.4], [8.27, 7.21, 0.37], [3.53, 8.79, 9.98], [10.2, 7.01, 8.59], [10.16, 2.07, 4.81], [0.09, 5.93, 0.39], [8.65, 0.37, 6.68], [2.91, 1.61, 3.23], [4.23, 7.34, 4.63], [6.96, 4.1, 10.02], [0.49, 3.01, 2.0], [2.72, 3.19, 7.97], [4.61, 7.94, 7.19], [4.59, 5.36, 10.78], [5.22, 1.79, 7.66], [8.22, 1.55, 9.12], [0.18, 1.72, 7.47], [4.42, 5.2, 7.42], [10.75, 0.93, 9.78], [4.68, 7.98, 1.95], [6.13, 1.09, 0.21], [6.1, 7.59, 9.82], [2.18, 6.53, 6.33], [7.22, 7.56, 3.03]], "Zn": [[10.51, 10.39, 0.27], [8.46, 2.16, 5.81], [10.47, 2.6, 0.1]]}}, "density": {"method": "The volume that VASP's r²SCAN+rVV10 gave after the learned potential's quench.", "known_error": "It was 4% from the measured density (root mean square) in 45 oxide glasses and dense films.", "g_per_cm3": 5.95}, "thermal_conductivity": {"method": "Calculated by the harmonic theory of Allen and Feldman, in r²SCAN+rVV10 without spin, by our plane-wave PAW DFT code. That relaxed the cell's atoms again at its volume, to 0.003 eV/Å, and found its force constants by perturbation theory, at 500 eV and Γ. They were interpolated to 4×4×4 wavevectors, with the long-ranged forces of the Born charges. A mode's diffusivity sums its couplings to the others by the heat flux, and we gave that sum's delta function a Gaussian's standard deviation of 1 meV, which is four spacings of the lower half of the modes. The modes have Bose–Einstein statistics, and the structure is frozen at every temperature. Anharmonicity, the long free paths of sound waves, any electrons' heat and a film's interfaces are left out.", "known_error": "It usually reads low, and it failed its check on films. For about 55 bulk oxide glasses at room temperature, it gave a median 0.8 of the measured value, and 0.65 to 1.1 for eight in ten. About a quarter of those were measured as diffusivities, which we multiplied by our own heat capacities. For 19 oxide and nitride films the median was 0.8 too, but that range was 0.5 to 1.6, and it predicted the changes between one laboratory's films no better than assuming none. In–Zn and In–Ga–Zn oxides read 0.45 to 0.75, and no oxide of Hf or Zr could be checked. Other temperatures are nearly unchecked, and the cold values can be much lower still, as Si₃N₄'s was at 100 K.", "at_300_k_w_per_m_k": 0.768, "along_x_y_and_z_at_300_k_w_per_m_k": [0.823, 0.707, 0.775], "by_temperature_w_per_m_k": {"100 K": 0.445, "150 K": 0.577, "200 K": 0.665, "250 K": 0.726, "300 K": 0.768, "400 K": 0.821, "500 K": 0.849, "600 K": 0.866}}, "dielectric_response": {"method": "Perturbation theory in r²SCAN+rVV10 by our DFT code, on a shifted 2×2×2 mesh, with the ions' part from the harmonic modes at Γ. One soft mode can dominate that part in a cell.", "known_error": "These weren't themselves checked against measurements. In 356 oxide cells both constants were a median 2% above those of a method in VASP, whose static constant erred by about 25% against measured oxides. That one was 1.6 to 1.8 times too high for five of nine films with much La or Zr, and only 0.4 to 0.6 of the four highest measured constants, those of Nb₂O₅, SrTa₂O₆, LaLuO₃ and a bismuth borate.", "electronic_dielectric_constant": 4.0, "static_dielectric_constant": 12.9, "mean_born_charges_e": {"Ga": 2.9, "In": 3.25, "O": -2.04, "Zn": 2.11}}, "run_times": ["r²SCAN+rVV10 relaxation, perturbation theory with a field and Allen–Feldman sums in our DFT code (101 atoms): 759 s on 16 vCPUs (AMD EPYC)."]}